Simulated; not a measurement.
{"series": "on Ge(100)-(2×1), with one OH and one H on each dimer, and every OH on the same side of the row: a precursor of Zr binds at O–H and loses NMe₂ as HNMe₂", "what_changes": "the rest of the precursor", "about": "These values are gathered from the members' own records, and the series may have further members that aren't given here. A pair of members is compared in the methods that have both. The methods disagree on it if two put it in opposite orders, each by more than any stated margin, and it's otherwise too close to tell if one is within that margin. Signs are counted likewise. A percentage is null where the mean size is within the margin. Agreement between methods doesn't show that they're right.", "quantities": [{"quantity": "the adsorption energy, in eV", "methods_and_checks": [{"for": ["Zr(NMe₂)₄"], "about": "Plane-wave PAW DFT on slabs in the DFT code, with no zero-point terms. A learned potential proposed the structures, r²SCAN+rVV10 converged them, and any other method is a single point on those. This sort of step missed our check against measurements. Against 4 measured apparent activation energies, of silanes with silica's OH and of water with Al–CH₃, with zero-point terms added, r²SCAN+rVV10 was off by 0.27 eV on average (31% of their mean size), and too low in 2. On the same structures the error was 0.26 eV (30%) in HSE06-D3(BJ), 0.28 eV (33%) in rev-vdW-DF2, 0.48 eV (56%) in RPBE. Of 5 differences over 0.3 eV between those cases, r²SCAN+rVV10 had the right sign in 3, and was off by 0.45 eV (55%) on average. One reference was measured in supercritical CO₂, and one is our slope through two measured rates. No barrier of a metal precursor, or on a nitride, was checked. As a rough test of energies, one molecule's ligand exchanges in r²SCAN+rVV10 released this share of a whole cycle's measured heat, which includes the film's condensation: 72% for Al₂O₃. RPBE has no dispersion term, so can put a state that dispersion binds, as it does a large adsorbed molecule, far too high. The methods' agreement is therefore also counted without it. A value “on a cluster” is a hybrid's on the slab, corrected to the named method on a cluster that is cut from it, and so isn't independent of that hybrid's."}, {"for": ["ZrCp(NMe₂)₃"], "about": "Plane-wave PAW DFT on slabs in the DFT code, with no zero-point terms. A learned potential proposed the structures, r²SCAN+rVV10 converged them, and any other method is a single point on those. This sort of step missed our check against measurements. Against 4 measured apparent activation energies, of silanes with silica's OH and of water with Al–CH₃, with zero-point terms added, r²SCAN+rVV10 was off by 0.27 eV on average (31% of their mean size), and too low in 2. On the same structures the error was 0.26 eV (30%) in HSE06-D3(BJ), 0.28 eV (33%) in rev-vdW-DF2, 0.48 eV (56%) in RPBE. Of 5 differences over 0.3 eV between those cases, r²SCAN+rVV10 had the right sign in 3, and was off by 0.45 eV (55%) on average. One reference was measured in supercritical CO₂, and one is our slope through two measured rates. No barrier of a metal precursor, or on a nitride, was checked. As a rough test of energies, one molecule's ligand exchanges in r²SCAN+rVV10 released this share of a whole cycle's measured heat, which includes the film's condensation: 72% for Al₂O₃. RPBE has no dispersion term, so can put a state that dispersion binds, as it does a large adsorbed molecule, far too high. The methods' agreement is therefore also counted without it."}], "members": [{"member": "Zr(NMe₂)₄", "r²SCAN+rVV10": -1.35, "HSE06-D3(BJ)": -1.36, "rev-vdW-DF2": -1.16, "RPBE": 0.62, "ωB97M-V on a cluster": -1.39}, {"member": "ZrCp(NMe₂)₃", "r²SCAN+rVV10": -1.06, "HSE06-D3(BJ)": -1.1, "rev-vdW-DF2": -0.98, "RPBE": 0.41, "ωB97M-V": -1.01}], "agreement": {"margin": 0.03, "all methods but RPBE and ωB97M-V on a cluster": {"on_each_member's_sign": {"agree": 2, "disagree": 0}, "on_each_pair's_order": {"agree": 1, "disagree": 0}}, "all methods": {"on_each_member's_sign": {"agree": 0, "disagree": 2}, "on_each_pair's_order": {"agree": 0, "disagree": 1}}, "HSE06-D3(BJ) against r²SCAN+rVV10": {"on_each_member's_sign": {"agree": 2, "disagree": 0}, "on_each_pair's_order": {"agree": 1, "disagree": 0}, "mean_difference": -0.025, "mean_absolute_difference_as_percent_of_the_mean_size": 2.1, "mean_absolute_difference_in_changes_between_members_as_percent_of_their_mean_size": 10.3}, "rev-vdW-DF2 against r²SCAN+rVV10": {"on_each_member's_sign": {"agree": 2, "disagree": 0}, "on_each_pair's_order": {"agree": 1, "disagree": 0}, "mean_difference": 0.135, "mean_absolute_difference_as_percent_of_the_mean_size": 11.2, "mean_absolute_difference_in_changes_between_members_as_percent_of_their_mean_size": 37.9}, "RPBE against r²SCAN+rVV10": {"on_each_member's_sign": {"agree": 0, "disagree": 2}, "on_each_pair's_order": {"agree": 0, "disagree": 1}, "mean_difference": 1.72, "mean_absolute_difference_as_percent_of_the_mean_size": 142.7, "mean_absolute_difference_in_changes_between_members_as_percent_of_their_mean_size": 172.4}}}, {"quantity": "the reaction energy, in eV", "methods_and_checks": [{"for": ["Zr(NMe₂)₄"], "about": "Plane-wave PAW DFT on slabs in the DFT code, with no zero-point terms. A learned potential proposed the structures, r²SCAN+rVV10 converged them, and any other method is a single point on those. This sort of step missed our check against measurements. Against 4 measured apparent activation energies, of silanes with silica's OH and of water with Al–CH₃, with zero-point terms added, r²SCAN+rVV10 was off by 0.27 eV on average (31% of their mean size), and too low in 2. On the same structures the error was 0.26 eV (30%) in HSE06-D3(BJ), 0.28 eV (33%) in rev-vdW-DF2, 0.48 eV (56%) in RPBE. Of 5 differences over 0.3 eV between those cases, r²SCAN+rVV10 had the right sign in 3, and was off by 0.45 eV (55%) on average. One reference was measured in supercritical CO₂, and one is our slope through two measured rates. No barrier of a metal precursor, or on a nitride, was checked. As a rough test of energies, one molecule's ligand exchanges in r²SCAN+rVV10 released this share of a whole cycle's measured heat, which includes the film's condensation: 72% for Al₂O₃. RPBE has no dispersion term, so can put a state that dispersion binds, as it does a large adsorbed molecule, far too high. The methods' agreement is therefore also counted without it. A value “on a cluster” is a hybrid's on the slab, corrected to the named method on a cluster that is cut from it, and so isn't independent of that hybrid's."}, {"for": ["ZrCp(NMe₂)₃"], "about": "Plane-wave PAW DFT on slabs in the DFT code, with no zero-point terms. A learned potential proposed the structures, r²SCAN+rVV10 converged them, and any other method is a single point on those. This sort of step missed our check against measurements. Against 4 measured apparent activation energies, of silanes with silica's OH and of water with Al–CH₃, with zero-point terms added, r²SCAN+rVV10 was off by 0.27 eV on average (31% of their mean size), and too low in 2. On the same structures the error was 0.26 eV (30%) in HSE06-D3(BJ), 0.28 eV (33%) in rev-vdW-DF2, 0.48 eV (56%) in RPBE. Of 5 differences over 0.3 eV between those cases, r²SCAN+rVV10 had the right sign in 3, and was off by 0.45 eV (55%) on average. One reference was measured in supercritical CO₂, and one is our slope through two measured rates. No barrier of a metal precursor, or on a nitride, was checked. As a rough test of energies, one molecule's ligand exchanges in r²SCAN+rVV10 released this share of a whole cycle's measured heat, which includes the film's condensation: 72% for Al₂O₃. RPBE has no dispersion term, so can put a state that dispersion binds, as it does a large adsorbed molecule, far too high. The methods' agreement is therefore also counted without it."}], "members": [{"member": "Zr(NMe₂)₄", "r²SCAN+rVV10": -1.5, "HSE06-D3(BJ)": -1.63, "rev-vdW-DF2": -1.4, "RPBE": -0.73}, {"member": "ZrCp(NMe₂)₃", "r²SCAN+rVV10": -1.65, "HSE06-D3(BJ)": -1.78, "rev-vdW-DF2": -1.53, "RPBE": -0.75, "ωB97M-V": -1.71}], "agreement": {"margin": 0.03, "all methods but RPBE": {"on_each_member's_sign": {"agree": 2, "disagree": 0}, "on_each_pair's_order": {"agree": 1, "disagree": 0}}, "all methods": {"on_each_member's_sign": {"agree": 2, "disagree": 0}, "on_each_pair's_order": {"agree": 0, "disagree": 0, "too_close_to_tell": 1}}, "HSE06-D3(BJ) against r²SCAN+rVV10": {"on_each_member's_sign": {"agree": 2, "disagree": 0}, "on_each_pair's_order": {"agree": 1, "disagree": 0}, "mean_difference": -0.13, "mean_absolute_difference_as_percent_of_the_mean_size": 8.3, "mean_absolute_difference_in_changes_between_members_as_percent_of_their_mean_size": 0.0}, "rev-vdW-DF2 against r²SCAN+rVV10": {"on_each_member's_sign": {"agree": 2, "disagree": 0}, "on_each_pair's_order": {"agree": 1, "disagree": 0}, "mean_difference": 0.11, "mean_absolute_difference_as_percent_of_the_mean_size": 7.0, "mean_absolute_difference_in_changes_between_members_as_percent_of_their_mean_size": 13.3}, "RPBE against r²SCAN+rVV10": {"on_each_member's_sign": {"agree": 2, "disagree": 0}, "on_each_pair's_order": {"agree": 0, "disagree": 0, "too_close_to_tell": 1}, "mean_difference": 0.835, "mean_absolute_difference_as_percent_of_the_mean_size": 53.0, "mean_absolute_difference_in_changes_between_members_as_percent_of_their_mean_size": 86.7}}}]}